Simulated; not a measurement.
{"formula": "Sr3Pr2UP6", "space_group": "C2/m", "property": "refractive index and optical absorption", "method": {"name": "r²SCAN+rVV10 by independent particles, moved to HSE06's gap, without excitons, local fields, phonons or spin–orbit coupling", "program": "our DFT code", "known_error": "We have no test with 4f electrons held in the core, and in our tests on 54 other crystals with direct gaps over 1.2 eV, it missed the refractive index measured below the gap by 3% on average."}, "notes": ["Coordinates of k are in the reciprocal axes of the conventional cell.", "The remaining notes are on the crystal's structure and ground state.", "Pr is calculated as trivalent, with its 4f electrons held in the core, so their moment and levels are left out. Its PAW file is pslibrary's, regenerated with an added f projector that was set by agreement with VASP.", "With spin–orbit coupling a gap in r²SCAN+rVV10 is usually too narrow, so it needn't be nearer the real one than the gap without.", "The ground state's values with spin–orbit coupling are our DFT code's without it, plus the changes that VASP finds in r²SCAN, since our DFT code can't add it with our PAW files that hold 4f electrons in the core."], "caution": "Some of these results are doubtful; see the notes after them.", "structure": {"cell": {"a": 7.276, "b": 12.592, "c": 7.379, "beta": 109.28}, "sites": [["Sr", "2a", 0, 0, 0], ["Sr", "4g", 0, 0.3292, 0], ["Pr", "4h", 0, 0.166, 0.5], ["U", "2d", 0, 0.5, 0.5], ["P", "4i", 0.2679, 0, 0.7199], ["P", "8j", 0.2276, 0.3459, 0.7216]], "relaxed_in": "r²SCAN+rVV10", "starting_structure": "a calculated one from the Alexandria database"}, "values": {"refractive_index_at_long_wavelengths": 3.37, "electronic_permittivity": 11.4, "refractive_index_at_589_nm": 3.78, "refractive_index_at_589_nm_by_polarisation": {"perpendicular to the ab plane": 2.8, "along a": 4.14, "along b": 4.25}, "birefringence_at_long_wavelengths": 0.255, "birefringence_at_589_nm": 1.451, "abbe_number": null, "onset_of_direct_absorption_at_1_per_μm_eV": 1.27, "onset_above_band_gap_eV": 0.08, "onset_of_direct_absorption_at_10_per_μm_eV": 1.61, "direct_absorption_at_589_nm_per_μm": 31, "efficiency_of_an_ideal_solar_cell_0.5_μm_thick_by_direct_absorption_percent": 30.1}, "ground_state": {"method": "r²SCAN+rVV10", "program": "our DFT code", "energy_above_hull_meV_per_atom": 32, "magnetic_order_without_4f_moments": "none"}, "notes_on_the_results": {"notes": ["Every transition is moved up by 0.51 eV, which makes the least direct gap 1.24 eV, as in HSE06. The band gap in HSE06 is 1.19 eV, and without phonons nothing is absorbed between the two.", "The transition across r²SCAN+rVV10's least direct gap, at the zone-boundary point k = (0, 1, 0.5), is weak: its Kane energy 2|p|²/m is 0.07 eV, as a mean over polarisations. The first transition at that point whose mean Kane energy is 1 eV or more lies 2.11 eV higher.", "Some polarisation reaches 1 per μm at 1.25 eV, and at 1.35 eV all of them do, a spread of 0.10 eV. The first polarisation lies along b and the last along c, 90° apart.", "Up to 8 eV, the mean ε₂, smoothed by 0.1 eV, has peaks of 13 at 2.3 eV and 9.1 at 6.3 eV.", "Light of 589 nm lies above the direct gap, so the index there is the real part of a complex one, which we haven't tested and which can change fast with the wavelength. The mean index doesn't rise from 656 nm to 486, where it is 3.93 and 3.16, so it has no Abbe number.", "Sunlight (AM1.5G) offers 40.5 mA/cm² above the band gap of 1.19 eV, of which a film 500 nm thick on a mirror, with no reflection at its front, absorbs 36.6. With only the radiative loss of a perfect absorber with that gap, a film's efficiency would be 30.1%.", "With an empty 5f shell, the real absorption can begin far under HSE06's gap. UO₃'s begins about 1 eV under it (Wei et al., Chem. Sci. 16, 6744, 2025), and uranyl salts absorb from 2.5 eV (Skrodzki et al., Sci. Rep. 8, 11629, 2018), though our HSE06 gives UO₂F₂ a gap of 5.0 eV. If p, d or f levels of uranium form a band edge, spin–orbit coupling mixes them, which can brighten a weak or forbidden transition, though not one that parity forbids, and can shrink the spread between polarisations. The 4f electrons of Pr are held in the core, so every transition from or to them is missing, and the real crystal can absorb light below these onsets. r²SCAN+rVV10 misplaces the f levels of uranium, so the transitions from or to them are unreliable.", "Spin–orbit coupling, which is left out, narrows the least direct gap by an estimated 0.11 eV, and may move the onsets by as much.", "The onsets share the error of HSE06's gap. We have no test on a narrow gap among heavy atoms with 4f electrons in the core, and in our tests on 56 compounds of Tl, Pb or Bi, HSE06 without spin–orbit coupling missed the measured gap by 0.5 eV on average, and was usually too wide.", "The remaining notes are on the crystal's structure and ground state.", "The ground state's band edges weren't searched for again with spin–orbit coupling, so its gap with that may be too wide.", "At its size, the gap in r²SCAN+rVV10 is typically 20 to 40% too narrow, by our tests, and can be under half the real one."]}, "run_times": {"this_property": ["Our DFT code, HSE06 single point with band energies (12 atoms, 60 k-points, bands at 6 k-points): 4.0 min on 16 vCPUs (Intel Xeon).", "Our DFT code, r²SCAN+rVV10 single point with independent-particle optics (12 atoms, 96 k-points, 48-point k-mesh for the optics, 143 bands, k·p interpolation between the k-points): 4.7 min on 4 vCPUs (Intel Xeon).", "Our DFT code, r²SCAN+rVV10 single point with independent-particle optics (12 atoms, 96 k-points, 1 k-point for the optics, 56 empty bands): 28 s on 16 vCPUs (Intel Xeon).", "Together these used 89 vCPU-minutes."]}}